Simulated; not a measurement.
{"material": "ZrPd", "space_group": "Cmcm (63)", "method": "Plane-wave PAW DFT in our DFT code, on a perfect, fully ordered crystal, which may really be disordered, or stable only at another pressure or temperature. The main method, r²SCAN, relaxed it at 0 K within its space group, and searched its primitive cell for a lower electronic or magnetic state. Its Fermi surface is in r²SCAN, PBEsol, LAK (the meta-GGA of Lebeda, Aschebrock and Kümmel), HSE06 and r²SCAN with spin–orbit coupling, all from that structure and any moments, with no further search. Spin–orbit coupling is left out unless it's named. The interpolated bands were cut into sheets at a row of energies, for a thermal mean at 295 K, and Chambers's formula was summed over the electrons' semiclassical orbits on them, without magnetic breakdown. Except in any section on phonons, the scattering isn't calculated. Every state is assumed to have either the same mean free path λ or the same relaxation time, whose size then cancels from the weak-field Hall coefficient.", "definitions": "The Hall tensor R is that of E = (R B) × J, and is negative for electrons. Its mean is a third of its trace. The Hall density is 1/|eR|, from that mean, and counts the carriers only for a single round pocket. ρλ is the resistivity times an equal path, and its mean is that of the mean conductivity. The Hall mobility is the size of the mean R over the mean resistivity, so in an anisotropic metal it mixes directions. It's left out where the anisotropy is extreme, or puts it above the mobility for every choice of axes. The ballistic conductance is per area of the named plane. x lies along a, y in the plane of a and b, and z at right angles to both.", "tests": "Our tests, as shares of a Hall tensor's largest component (or of 0.5e-10 m³/C, if that is more), for assumed scattering: in the main method, finer meshes and sheets moved about 4,000 metals' tensors at 0 K by a median 0.3%, about one in 100 by over 10%, and the worst by 56%. Our own sum over the triangles stands in for the orbits where the usual sheets failed, where ρλ differs over tenfold between directions, or where the tensors at 0 and 295 K lie very far apart. In PBEsol, VASP with BoltzTraP2 repeated 131 cells of up to 8 atoms within a median 2.5% for equal paths and 5% for equal times, though a tenth were over about 20% off, and the worst 73%. The finer settings moved the mean transverse magnetoresistance at 100 T nm by a median 0.3% of itself and up to 20%, where it's over 0.001%. HSE06's k-mesh is twice as coarse as the others', and neither it nor the phonons' meshes were tested.", "lab_check": "Our Hall coefficients missed their lab check, which was fixed beforehand for equal paths. In 15 nonmagnetic compounds at room temperature, two of them silicides and none an aluminide, the main method's differed from the measured ones by a median 59%, with one sign wrong, and 5 of 14 elements' signs were wrong too. For equal times the compounds' differed by 57%, with no sign wrong. With the phonons' own scattering they differed by 39%, with no sign wrong, in the 14 that gave a value. Most of the measurements are of films or were read off figures, and three doubtful ones were left out. Other studies of three of our worst misses, which we looked for only afterwards, differ from those used by up to tenfold and lie nearer to ours, so these figures may overstate our errors up to twofold.", "series": ["The Pd–Zr system: Hall coefficients", "Crystals in Cmcm with 2 Pd and 2 X in the primitive cell: Hall coefficients", "Crystals in Cmcm with 2 Zr and 2 X in the primitive cell: Hall coefficients"], "doubts": ["Some of these results are doubtful; see the notes after them."], "with_the_phonons'_scattering": {"method": "The linearised Boltzmann equation was solved at 295 K, at each functional's own 0 K lattice and without spin–orbit coupling, with harmonic phonons and their couplings from density-functional perturbation theory. It leaves out thermal expansion, anharmonicity, defects and all other scattering. The mean free path is ρλ over the resistivity, averaged over three axes.", "no_result": {"r²SCAN": "Its harmonic phonons have imaginary modes, of up to 2.6i meV, beside which the scattering has no converged value.", "PBEsol": "Its harmonic phonons have imaginary modes, of up to 4i meV, beside which the scattering has no converged value.", "RPBE": "Its harmonic phonons have imaginary modes, of up to 2.5i meV, beside which the scattering has no converged value."}}, "Hall_coefficient_at_295_K_for_assumed_scattering_1e-10_m3_C": {"r²SCAN": {"equal_mean_free_paths": {"field along a": -3.99, "field along b": 1.11, "field along c": -3.52, "mean": -2.13}, "equal_relaxation_times": {"field along a": -6.37, "field along b": 0.133, "field along c": -4.1, "mean": -3.45}}, "PBEsol": {"equal_mean_free_paths": {"field along a": -3.64, "field along b": 0.831, "field along c": -3.84, "mean": -2.21}, "equal_relaxation_times": {"field along a": -5.4, "field along b": -0.136, "field along c": -3.79, "mean": -3.11}}, "LAK": {"equal_mean_free_paths": {"field along a": -3.98, "field along b": 0.916, "field along c": -3.85, "mean": -2.31}, "equal_relaxation_times": {"field along a": -7.09, "field along b": -0.081, "field along c": -4.48, "mean": -3.88}}, "HSE06": {"equal_mean_free_paths": {"field along a": -4.17, "field along b": 0.821, "field along c": -4.08, "mean": -2.48}, "equal_relaxation_times": {"field along a": -8.02, "field along b": -0.543, "field along c": -5.21, "mean": -4.59}}, "r²SCAN with spin–orbit coupling": {"equal_mean_free_paths": {"field along a": -3.98, "field along b": 1.07, "field along c": -3.53, "mean": -2.15}, "equal_relaxation_times": {"field along a": -6.29, "field along b": 0.135, "field along c": -4.09, "mean": -3.41}}}, "its_mean_for_equal_paths": {"sign": "All 5 methods with a value have it negative, though they share that assumption.", "range_across_methods_1e-10_m3_C": 0.35, "as_percent_of_their_mean_size": 16.0}, "from_that_mean": {"r²SCAN": {"sign": "as of electrons", "Hall_density_1e22_per_cm3": 2.93, "Hall_density_per_atom": 0.558, "Hall_mobility_for_each_nm_of_path_cm2_V_s": 1.2}, "PBEsol": {"sign": "as of electrons", "Hall_density_1e22_per_cm3": 2.82, "Hall_density_per_atom": 0.536, "Hall_mobility_for_each_nm_of_path_cm2_V_s": 1.31}, "LAK": {"sign": "as of electrons", "Hall_density_1e22_per_cm3": 2.71, "Hall_density_per_atom": 0.515, "Hall_mobility_for_each_nm_of_path_cm2_V_s": 1.29}, "HSE06": {"sign": "as of electrons", "Hall_density_1e22_per_cm3": 2.52, "Hall_density_per_atom": 0.48, "Hall_mobility_for_each_nm_of_path_cm2_V_s": 1.34}, "r²SCAN with spin–orbit coupling": {"sign": "as of electrons", "Hall_density_1e22_per_cm3": 2.91, "Hall_density_per_atom": 0.553, "Hall_mobility_for_each_nm_of_path_cm2_V_s": 1.2}}, "by_band_in_r²SCAN_for_equal_paths": {"about": "The bands near the Fermi level, upwards in energy, but for those with next to no part. Two that a screw axis sticks together on a face of the zone count as one.", "bands": [{"percent_of_the_conductivity": 40.5, "part_of_the_mean_Hall_coefficient_1e-10_m3_C": 1.04}, {"percent_of_the_conductivity": 59.5, "part_of_the_mean_Hall_coefficient_1e-10_m3_C": -3.17}]}, "magnetoresistance": {"about": "The rise of the resistivity in a field, in % and to no finer than 0.001, for equal paths. It depends only on the field times the path. A mean is over fields and currents along x, y and z. These values have no lab check.", "transverse_mean": {"r²SCAN": {"100 T nm": 1.1, "1000 T nm": 34.0}, "PBEsol": {"100 T nm": 1.3, "1000 T nm": 37.0}, "LAK": {"100 T nm": 1.1, "1000 T nm": 33.0}, "HSE06": {"100 T nm": 0.99, "1000 T nm": 32.0}, "r²SCAN with spin–orbit coupling": {"100 T nm": 1.1, "1000 T nm": 34.0}}, "longitudinal_mean": {"r²SCAN": {"100 T nm": 0.56, "1000 T nm": 16.0}, "PBEsol": {"100 T nm": 0.61, "1000 T nm": 17.0}, "LAK": {"100 T nm": 0.55, "1000 T nm": 16.0}, "HSE06": {"100 T nm": 0.52, "1000 T nm": 15.0}, "r²SCAN with spin–orbit coupling": {"100 T nm": 0.56, "1000 T nm": 16.0}}, "in_r²SCAN_at_100_T_nm": {"field along x": {"current along x": 0.39, "current along y": 0.89, "current along z": 1.1}, "field along y": {"current along x": 1.3, "current along y": 0.61, "current along z": 1.3}, "field along z": {"current along x": 0.76, "current along y": 1.2, "current along z": 0.68}}}, "Fermi_surface": {"r²SCAN": {"rho_lambda_1e-16_ohm_m2": {"along a": 14.7, "along b": 18.4, "along c": 21.7, "mean": 17.8}, "mean_speed_1e5_m_s": 4.53, "ballistic_conductance_1e15_S_m2": {"(001)": 0.357, "(100)": 0.459, "(010)": 0.415, "(110)": 0.459, "(101)": 0.457, "(011)": 0.366, "(111)": 0.449}}, "PBEsol": {"rho_lambda_1e-16_ohm_m2": {"along a": 14.7, "along b": 16.8, "along c": 19.9, "mean": 16.9}, "mean_speed_1e5_m_s": 4.02, "ballistic_conductance_1e15_S_m2": {"(001)": 0.384, "(100)": 0.467, "(010)": 0.447, "(110)": 0.468, "(101)": 0.475, "(011)": 0.394, "(111)": 0.467}}, "LAK": {"rho_lambda_1e-16_ohm_m2": {"along a": 14.9, "along b": 18.4, "along c": 21.7, "mean": 17.9}, "mean_speed_1e5_m_s": 4.45, "ballistic_conductance_1e15_S_m2": {"(001)": 0.354, "(100)": 0.455, "(010)": 0.412, "(110)": 0.453, "(101)": 0.452, "(011)": 0.365, "(111)": 0.445}}, "HSE06": {"rho_lambda_1e-16_ohm_m2": {"along a": 14.9, "along b": 19.7, "along c": 22.8, "mean": 18.5}, "mean_speed_1e5_m_s": 5.22, "ballistic_conductance_1e15_S_m2": {"(001)": 0.34, "(100)": 0.452, "(010)": 0.391, "(110)": 0.45, "(101)": 0.441, "(011)": 0.35, "(111)": 0.434}}, "r²SCAN with spin–orbit coupling": {"rho_lambda_1e-16_ohm_m2": {"along a": 14.6, "along b": 18.6, "along c": 21.7, "mean": 17.8}, "mean_speed_1e5_m_s": 4.52, "ballistic_conductance_1e15_S_m2": {"(001)": 0.357, "(100)": 0.46, "(010)": 0.412, "(110)": 0.46, "(101)": 0.457, "(011)": 0.365, "(111)": 0.449}}}, "at_0_K": {"Hall_coefficient_1e-10_m3_C": {"r²SCAN": {"equal_mean_free_paths": {"field along a": -4.08, "field along b": 0.724, "field along c": -3.52, "mean": -2.29}, "equal_relaxation_times": {"field along a": -6.34, "field along b": -0.268, "field along c": -4.08, "mean": -3.56}}}, "largest_change_of_a_component_with_finer_meshes_and_sheets_in_r²SCAN": {"equal_mean_free_paths": {"1e-10_m3_C": 0.005, "percent_of_the_largest_component": 0.1}, "equal_relaxation_times": {"1e-10_m3_C": 0.011, "percent_of_the_largest_component": 0.2}}}, "copper_calculated_likewise": {"Hall_coefficient_at_295_K_1e-10_m3_C": {"with_the_phonons'_scattering": {"r²SCAN": -0.399, "PBEsol": -0.389, "RPBE": -0.477}, "equal_mean_free_paths": {"r²SCAN": -0.357, "PBEsol": -0.358, "LAK": -0.35, "HSE06": -0.375}, "equal_relaxation_times": {"r²SCAN": -0.452, "PBEsol": -0.453, "LAK": -0.444, "HSE06": -0.472}}, "transverse_magnetoresistance_at_100_T_nm_percent": {"r²SCAN": 0.027, "PBEsol": 0.027, "LAK": 0.027, "HSE06": 0.028}}, "structure_in_r²SCAN": {"conventional_cell": {"lengths_A": [3.3697, 10.4083, 4.3388], "angles_deg": [90.0, 90.0, 90.0]}, "primitive_vectors_A": [[1.6849, -5.2042, 0.0], [1.6849, 5.2042, 0.0], [0.0, 0.0, 4.3388]], "fractional_sites": [["Zr", 0.8592, 0.1408, 0.25], ["Zr", 0.1408, 0.8592, 0.75], ["Pd", 0.589, 0.411, 0.25], ["Pd", 0.411, 0.589, 0.75]]}, "notes_on_the_results": {"doubts": ["In HSE06 the program warned of a possible lower state, with a gap or unpaired spins, though true metals can get that warning too. None was searched for.", "Its lattice has imaginary harmonic phonons at 295 K in r²SCAN, PBEsol and RPBE, of up to 4i meV. Whether the real crystal keeps this structure wasn't calculated."]}, "run_times": ["r²SCAN relaxation of the crystal, with a search for lower electronic states, in our DFT code (4 atoms): 189 s on 32 vCPUs (AMD EPYC 9755).", "r²SCAN Fermi sheets at 295 K, with their orbits in a magnetic field, in our DFT code (4 atoms): 75 s on 16 vCPUs (AMD EPYC).", "r²SCAN Fermi sheets at 0 K, with their orbits in a magnetic field, in our DFT code, 2 runs (4 atoms): 25 to 64 s each on 16 vCPUs (Intel Xeon).", "PBEsol Fermi sheets at 295 K, with their orbits in a magnetic field, in our DFT code (4 atoms): 69 s on 16 vCPUs (Intel Xeon).", "LAK Fermi sheets at 295 K, with their orbits in a magnetic field, in our DFT code (4 atoms): 200 s on 16 vCPUs (Intel Xeon).", "HSE06 Fermi sheets at 295 K, with their orbits in a magnetic field, in our DFT code (4 atoms): 144 s on 16 vCPUs (Intel Xeon).", "r²SCAN with spin–orbit coupling Fermi sheets at 295 K, with their orbits in a magnetic field, in our DFT code (4 atoms): 228 s on 16 vCPUs (AMD EPYC 9755).", "r²SCAN phonons and their Hall coefficient, in our DFT code (4 atoms): 2,836 s on 32 vCPUs (Intel Xeon).", "PBEsol relaxation of the crystal, with a search for lower electronic states, in our DFT code (4 atoms): 124 s on 32 vCPUs (AMD EPYC 9755).", "PBEsol phonons and their Hall coefficient, in our DFT code (4 atoms): 1,270 s on 32 vCPUs (AMD EPYC).", "RPBE relaxation of the crystal, with a search for lower electronic states, in our DFT code (4 atoms): 109 s on 32 vCPUs (AMD EPYC 9755).", "RPBE phonons and their Hall coefficient, in our DFT code (4 atoms): 774 s on 32 vCPUs (Intel Xeon)."]}